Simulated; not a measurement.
{"formula": "Y5Co2Te2", "space_group": "Cmcm", "property": "electric field gradients and quadrupole couplings", "method": {"name": "r²SCAN+rVV10", "program": "dft", "known_error": "In our tests on 74 crystals, none a known magnet or with a U, 83 quadrupole couplings lay typically 10% from the measured ones, but small ones can be far off, and in four salts with nearly degenerate d orbitals Fe's Mössbauer splittings were mostly 1.6 to 3 times too large."}, "notes": ["The gradients are for atoms at rest. Vzz is the tensor's principal value of largest size. A coupling is the size of eQVzz/h, for the isotope's tabulated quadrupole moment Q (Stone, IAEA, INDC(NDS)-0833, 2021). A site's number counts its element's sites in the structure's order.", "Spin–orbit coupling is left out, which can move the gradients at and beside Te. In our tests it moved some heavy elements' by next to nothing, and Bi's in Bi₂Se₃ by over half.", "The gradients are those of the magnetic state, whose order, uneven filling of the orbitals or slight distortion can give a site a gradient or an asymmetry that the structure's symmetry forbids. Where it makes a site's atoms differ, the largest is given. An NQR line leaves out the hyperfine field of that order, which would split it.", "The remaining notes are on the crystal's structure and ground state.", "r²SCAN+rVV10 can give a metal moments that are too large, or that the real one lacks, and can choose the wrong order."], "caution": "Some of these results are doubtful; see the notes after them.", "values": {"sites": {"Y1": {"Vzz_1e21_V_per_m2": 8.56, "asymmetry": 0.22}, "Y2": {"Vzz_1e21_V_per_m2": -4.36, "asymmetry": 0.43}, "Y3": {"Vzz_1e21_V_per_m2": -4.78, "asymmetry": 0.89}, "Co1": {"Vzz_1e21_V_per_m2": 2.47, "asymmetry": 0.89, "Vzz_axis": "along a", "isotope": "59Co", "quadrupole_coupling_size_MHz": 25.1, "highest_NQR_line_MHz": 4.92}, "Co2": {"Vzz_1e21_V_per_m2": -4.3, "asymmetry": 0.93, "Vzz_axis": "along b", "isotope": "59Co", "quadrupole_coupling_size_MHz": 43.7, "highest_NQR_line_MHz": 8.49}, "Te": {"Vzz_1e21_V_per_m2": 4.87, "asymmetry": 0.63}}}, "structure": {"cell": {"a": 3.956, "b": 15.111, "c": 14.981}, "sites": [["Y", "4c", 0, 0.1037, 0.25], ["Y", "8f", 0, 0.2442, 0.6269], ["Y", "8f", 0, 0.4614, 0.1205], ["Co", "4c", 0, 0.3272, 0.25], ["Co", "4c", 0, 0.9029, 0.25], ["Te", "8f", 0, 0.1168, 0.0389]], "relaxed_in": "r²SCAN+rVV10", "starting_structure": "a calculated one from the Materials Project"}, "ground_state": {"method": "r²SCAN+rVV10", "program": "dft", "energy_above_hull_meV_per_atom": 0, "magnetic_order": "ferrimagnetic"}, "notes_on_the_results": {"notes": ["By Löwdin's projections, Co1's d orbitals hold 7.81 electrons, and dxy + dx²−y² − (dxz + dyz)/2 − dz² is +0.14, with z along the axis of Vzz; Co2's d orbitals hold 7.83 electrons, and dxy + dx²−y² − (dxz + dyz)/2 − dz² is −0.14, with z along the axis of Vzz. These counts move charge from anions to cations, so they compare only between sites with like neighbours, and to about 0.03 electron. A positive imbalance makes Vzz more positive, but uneven p orbitals, which aren't counted, often outweigh it.", "At Y1, Y2, Y3 and Te, a coarser mesh of k-points may change the gradient by up to a quarter, or by 0.04 × 10²¹ V/m² where it is small.", "Where the asymmetry is near 1, Vzz's sign and axis say little."]}, "run_times": {"this_property": ["r²SCAN+rVV10 single point with electric field gradients, 2 runs (18 atoms, spin-polarised): 2.1 min (240 k-points) and 3.7 min (576 k-points) on 16 vCPUs (AMD EPYC).", "r²SCAN+rVV10 single point (18 atoms, 300 k-points, spin-polarised): 2.9 min on 16 vCPUs (AMD EPYC).", "Together these used 2.3 vCPU-hours."]}}